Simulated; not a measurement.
{"formula": "Sb2O2S", "space_group": "P2_1/m", "property": "effective masses", "method": {"name": "r²SCAN+rVV10 without spin–orbit coupling or phonons, as the bare bands' conductivity masses, averaged over each edge's carriers at 300 K", "program": "The DFT code and BoltzTraP2 26.3.1", "known_error": "We have no test on bands as narrow as its holes', whose masses depend strongly on the functional, and whose real carriers often hop as small polarons, while in our tests the electrons' masses of 12 semiconductors were 8% off HSE06's."}, "notes": ["A carrier's mass is the harmonic mean over directions.", "The distance to the next band is the least at one k-point, among the states within 0.1 eV of the edge.", "Spin–orbit coupling on its heavy atoms can change the masses markedly.", "Coordinates of k are in the reciprocal axes of the conventional cell.", "The remaining notes are on the crystal's structure and ground state.", "The gap in r²SCAN+rVV10 is typically 20 to 30% too narrow, by our tests."], "structure": {"cell": {"a": 5.686, "b": 3.469, "c": 10.946, "beta": 101.26}, "sites": [["Sb", "2e", 0.0136, 0.25, 0.3105], ["Sb", "2e", 0.7531, 0.25, 0.9357], ["O", "2e", 0.1034, 0.25, 0.9349], ["O", "2e", 0.2408, 0.25, 0.1894], ["S", "2e", 0.7515, 0.25, 0.565]], "relaxed_in": "r²SCAN+rVV10", "starting_structure": "a calculated one from the Alexandria database"}, "values": {"electron_mass_mₑ": 0.87, "electron_masses_by_direction_mₑ": {"along b": 0.36, "at 8° from a": 2.1, "at 8° from the normal to the ab plane": 6.6}, "electron_density_of_states_mass_mₑ": 3.1, "effective_density_of_conduction_states_at_300_K_per_cm3": 1.4e+20, "conduction_bottom_at": "near k = (0.01, 0.39, 0.48)", "distance_to_the_next_conduction_band_eV": 0.53, "hole_mass_mₑ": 3.7, "hole_masses_by_direction_mₑ": {"along b": 2.3, "at 9° from c": 3.8, "at 9° from the normal to the bc plane": 8.6}, "hole_density_of_states_mass_mₑ": 5.8, "effective_density_of_valence_states_at_300_K_per_cm3": 3.5e+20, "valence_top_at": "Γ", "distance_to_the_next_valence_band_eV": 0.09}, "ground_state": {"method": "r²SCAN+rVV10", "program": "dft", "energy_above_hull_meV_per_atom": 117, "magnetic_order": "none"}, "notes_on_the_results": {"notes": ["The remaining notes are on the crystal's structure and ground state.", "Another structure of this formula, one built by analogy with a form of Bi₂O₂S, in space group Pnnm, whose strongest bonds, judged by their lengths, form a three-dimensional network, lies 28 meV per atom below the crystal."]}, "run_times": {"this_property": ["r²SCAN+rVV10 single point with band energies, 5 runs (10 atoms, 48 k-points): from 8 s (bands at 76 k-points) to 16 s (bands at 320 k-points) on 16 vCPUs (AMD EPYC), summing to 67 s.", "r²SCAN+rVV10 single point with band energies (10 atoms, 48 k-points, bands at 2 k-points): 7 s on 4 vCPUs (AMD EPYC).", "BoltzTraP2, band interpolation and Boltzmann transport (10 atoms, 4 bands, 588 irreducible k-points): 7 s on 4 vCPUs (AMD EPYC).", "Together these used 19 vCPU-minutes."]}}